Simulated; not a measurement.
{"formula": "TlPb2Cl5", "space_group": "P2_1/c", "property": "lattice thermal conductivity", "of": {"temperature_K": 300}, "method": {"name": "the phonons' Boltzmann equation with three-phonon, four-phonon and isotope scattering, and wave-like tunnelling between branches, on forces from r²SCAN+rVV10", "program": "The DFT code, phono3py 4.13 and FourPhonon 1.3, with our own scripts for the force constants", "known_error": "In our tests near 300 K, some in PBEsol, crystals that were too anharmonic for this method or had imaginary modes came out at 0.3 to 4 times the measured value."}, "notes": ["The crystal is taken as perfectly ordered, and any mixing of its elements on one kind of site, as in a solid solution, would usually lower the conductivity, and greatly if their masses differ widely.", "An element's sites are numbered in the order in which the structure lists them.", "Wavevectors q are in the reciprocal axes of the conventional cell.", "The vibrations are calculated without spin–orbit coupling, which can shift them with such heavy atoms.", "The remaining notes are on the crystal's structure and ground state.", "Without spin–orbit coupling, the gap in r²SCAN+rVV10 of a halide of Tl or Pb is typically about 10% too narrow.", "With spin–orbit coupling a gap in r²SCAN+rVV10 is usually too narrow, so it needn't be nearer the real one than the gap without."], "caution": "Some of these results are doubtful; see the notes after them.", "structure": {"cell": {"a": 8.915, "b": 7.851, "c": 12.4, "beta": 90.19}, "sites": [["Tl", "4e", 0.0109, 0.0526, 0.1666], ["Pb", "4e", 0.2464, 0.569, 0.0069], ["Pb", "4e", 0.495, 0.5167, 0.3244], ["Cl", "4e", 0.0422, 0.1777, 0.4167], ["Cl", "4e", 0.2692, 0.6868, 0.7766], ["Cl", "4e", 0.2763, 0.1556, 0.6886], ["Cl", "4e", 0.2787, 0.5389, 0.5011], ["Cl", "4e", 0.4572, 0.167, 0.4041]], "relaxed_in": "r²SCAN+rVV10", "starting_structure": "a calculated one from the Materials Project"}, "values": {"conductivity_W_per_m_K": null}, "ground_state": {"method": "r²SCAN+rVV10", "program": "dft", "energy_above_hull_meV_per_atom": 0, "magnetic_order": "none"}, "notes_on_the_results": {"notes": ["The conductivity isn't settled, since at 300 K the calculated widths of its phonons are on average 11.9% of their frequencies, and we trust this perturbation theory only up to 8%. The fitted force constants give no imaginary phonon.", "The solution itself came to 0.41 W/(m K), as a mean over directions. That and the figures below may be far off, and count as no values. In our tests, crystals that were too anharmonic mostly came out at 0.4 to 0.9 times their measured conductivities, but CuI at 4 times. The force constants were fitted to the forces in 70 randomly displaced supercells, with Born charges found by perturbation theory with r²SCAN.", "By direction, the solution came to 0.41 W/(m K) along a, 0.39 along b and 0.43 along c.", "The heat capacity is 1.49 MJ/(m³ K). In displacements as large as classical thermal motion's, the cubic forces are 25% of the harmonic ones. The strongest bonds set that figure, which says little of a loosely held atom. Over all the modes, most of which carry little heat, the phonons' widths are on average 11.9% of their frequencies. Four-phonon collisions make 22% of the scattering of those that carry the heat.", "Half of the heat is carried by phonons below 18 cm⁻¹, and nine tenths below 82, in a spectrum that reaches 225. Half is carried by free paths of over 8.8 nm, in modes that hold 0.40% of the heat capacity. Half is carried by phonons that are faster than 1.2 km/s, and half by those that live longer than 7.2 ps. These medians follow whichever modes still carry the heat, so more scattering can raise them.", "By frequency, in steps of 20 cm⁻¹ from zero, the shares of the heat are 55, 20, 12, 2, 1, 2, 2 and 2%, with 3% above 160. By branch, counted from the lowest at each wavevector, the first 6 carry 29, 24, 16, 2, 1 and 0%, and the other 90 together 28%.", "These are the 8 modes with the largest shares of the heat on this mesh of 175 wavevectors, each with its number of equivalent wavevectors, its frequency, speed and lifetime, and their joint share: branch 3 at q = (0, 0, 1/5), ×2, 14 cm⁻¹, 2.5 km/s, 18 ps, 5.5%; branch 3 at q = (1/5, 0, 0), ×2, 21 cm⁻¹, 2.6 km/s, 7.7 ps, 4.0%; branch 1 at q = (0, 0, 1/5), ×2, 8 cm⁻¹, 1.4 km/s, 40 ps, 3.7%; branch 1 at q = (0, 1/7, 0), ×2, 8 cm⁻¹, 1.3 km/s, 29 ps, 3.0%; branch 2 at q = (0, 0, 1/5), ×2, 8 cm⁻¹, 1.4 km/s, 26 ps, 2.6%; branch 1 at q = (1/5, 0, 0), ×2, 11 cm⁻¹, 1.4 km/s, 17 ps, 2.5%; branch 2 at q = (0, 1/7, 0), ×2, 10 cm⁻¹, 1.6 km/s, 17 ps, 2.5%; branch 3 at q = (0, 1/7, 0), ×2, 16 cm⁻¹, 2.4 km/s, 7.2 ps, 2.4%. The modes nearest Γ also stand for the longer waves that the mesh misses, so their shares, and those of the lowest frequencies, depend on the mesh. The four-phonon rates are sampled at random, so the lifetime and share of a mode that is scattered mostly that way can be far off.", "It would be 13% higher without four-phonon scattering, the same with one isotope of each element, and the same by relaxation times, which treat every collision as resisting the flow. Tunnelling between modes gives 60% of it, or 0.25 W/(m K), which is left out of the shares of the heat above. Our own correction for the longest sound waves, which phono3py's mesh samples poorly, gives 7% of the conductivity. In grains of 100 nm, whose walls scatter every phonon, it is 0.39 W/(m K), or 95% as much. That includes 0.25 W/(m K) of tunnelling, which was calculated again with the walls' scattering added to the modes' widths. Of the heat in those grains, tunnelling aside, half is carried below 20 cm⁻¹ and nine tenths below 102, and the lowest three branches carry 64%. With tunnelling, the conductivity within such a grain is 0.39 W/(m K) along a, 0.37 along b and 0.40 along c. Tunnelling isn't calculated again for the mean values without four-phonon scattering and with one isotope of each element, but is held at 0.25 W/(m K).", "By the fitted force constants, the lowest optical mode at Γ is 27 cm⁻¹, with 74% of its kinetic energy on Tl and 21% on Pb (20% on Pb2); and the lowest mode of the waves that double the cell, at q = (0, 0, 1/2), is 18 cm⁻¹, with 50% of its kinetic energy on Pb (25% on Pb2 and 24% on Pb1), 35% on Tl and 15% on Cl. Under 40 cm⁻¹ the fit can be off by tens of cm⁻¹, and can hide a weak instability. A mode can be low because its atoms are heavy, so these shares needn't show which atom is held most loosely.", "At 300 K its phonons are strongly damped. Heat then also shifts their frequencies, which is left out, and can change the value by a third or more.", "A separate calculation of its harmonic spectrum, by frozen waves, found no imaginary mode at its own wavevectors.", "The remaining notes are on the crystal's structure and ground state.", "The ground state's band edges weren't searched for again with spin–orbit coupling, so its gap with that may be too wide."]}, "run_times": {"this_property": ["Drawing of randomly displaced supercells: 2 s on 4 vCPUs (AMD EPYC).", "r²SCAN+rVV10 single point, 74 runs: from 8 s (96 atoms, 1 k-point) to 67 s (128 atoms, 2 k-points) on 16 vCPUs, summing to 29 min.", "r²SCAN DFPT permittivity and Born charges with their ground state (32 atoms, 18 k-points, further k-points of its own for the field's response): 40 s on 16 vCPUs (AMD EPYC).", "phono3py and FourPhonon, phonon Boltzmann transport with three-phonon scattering and randomly sampled four-phonon processes, after a fit of force constants to given forces (32 atoms, 175 three-phonon q-points): 10 min on 16 vCPUs (Intel Xeon).", "Together these used 11 vCPU-hours."]}}